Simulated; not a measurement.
{"formula": "Lu3SCl7", "space_group": "P3m1", "property": "band gap", "method": {"name": "HSE06, without phonons or spin–orbit coupling, but for the values that name the coupling", "program": "dft", "known_error": "In our tests on crystals other than halides to which it gave 4 to 6 eV, HSE06 missed 14 measured band gaps by 0.4 eV on average, nearly always too narrow, and 28 edges of absorption by as much, either way."}, "notes": ["Coordinates of k are in the reciprocal axes of the conventional cell."], "structure": {"cell": {"a": 7.649, "c": 5.896}, "sites": [["Lu", "3d", 0.1609, 0.8391, 0], ["S", "1a", 0, 0, 0.2411], ["Cl", "1b", "1/3", "2/3", 0.7459], ["Cl", "3d", 0.4927, 0.5073, 0.2304], ["Cl", "3d", 0.8379, 0.1621, 0.751]], "relaxed_in": "r²SCAN+rVV10", "starting_structure": "a calculated one, made by putting other elements into a structure from the Materials Project or the Crystallography Open Database and relaxing it with the learned potential PET-OMat"}, "values": {"band_gap_eV": 4.95, "gap_type": "direct", "valence_top_at": "Γ", "conduction_bottom_at": "Γ", "least_direct_gap_eV": 4.95, "band_gap_with_spin_orbit_eV": 4.92}, "ground_state": {"method": "r²SCAN+rVV10", "program": "dft", "energy_above_hull_meV_per_atom": 36, "band_gap_eV": 4.12, "magnetic_order": "none"}, "notes_on_the_results": {"notes": ["The valence bands are as high at a point near k = (0.11, 0.11, 0), to within 0.01 eV.", "The gap with spin–orbit coupling is HSE06's, less the 0.03 eV that the coupling takes from the gap in r²SCAN on this structure."]}, "run_times": {"this_property": ["HSE06 single point with band energies (11 atoms, 36 k-points, bands at 3 k-points): 41 s on 16 vCPUs (Intel Xeon).", "r²SCAN single point, 2 runs (11 atoms): 6 s (36 k-points) and 11 s (175 k-points) on 4 vCPUs (AMD EPYC).", "r²SCAN single point with band energies, 2 runs (11 atoms, 36 k-points): 8 s (bands at 18 k-points) and 14 s (bands at 55 k-points) on 4 vCPUs (AMD EPYC).", "r²SCAN+SOC single point with band energies (11 atoms, 36 k-points, with a search for the band edges over many further k-points): 36 s on 16 vCPUs (Intel Xeon).", "Together these used 23 vCPU-minutes.", "Of these, the runs added for a study of the band edges with spin–orbit coupling (methods run: r²SCAN, r²SCAN+SOC) used 12 vCPU-minutes.", "A calculation may also rest on runs that weren't added for it."]}}